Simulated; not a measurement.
{"formula": "CsRbNaI3", "space_group": "P2_1/m", "property": "electric field gradients and quadrupole couplings", "method": {"name": "r²SCAN+rVV10", "program": "dft", "known_error": "In our tests on 74 crystals, 83 quadrupole couplings of various elements lay typically 10% from the measured ones, and within 25% four times in five, though small ones can be far off."}, "notes": ["The gradients are for atoms at rest. Vzz is the tensor's principal value of largest size. A coupling is the size of eQVzz/h, for the isotope's tabulated quadrupole moment Q (Stone, IAEA, INDC(NDS)-0833, 2021). A site's number counts its element's sites in the structure's order.", "Spin–orbit coupling is left out, which can move the gradients at and beside I. In our tests it moved some heavy elements' by next to nothing, and Bi's in Bi₂Se₃ by over half.", "The remaining notes are on the crystal's structure and ground state.", "The gap of a halide in r²SCAN+rVV10 is typically 25 to 35% too narrow, by our tests.", "With spin–orbit coupling a gap in r²SCAN+rVV10 is usually too narrow, so it needn't be nearer the real one than the gap without."], "caution": "Some of these results are doubtful; see the notes after them.", "values": {"sites": {"Cs": {"Vzz_1e21_V_per_m2": 2.42, "asymmetry": 0.18, "isotope": "133Cs", "quadrupole_coupling_size_MHz": 0.201, "highest_NQR_line_MHz": 0.043}, "Rb": {"Vzz_1e21_V_per_m2": -1.39, "asymmetry": 0.1, "isotope": "87Rb", "quadrupole_coupling_size_MHz": 4.5, "highest_NQR_line_MHz": 2.25}, "Na": {"Vzz_1e21_V_per_m2": -0.24, "asymmetry": 0.87, "isotope": "23Na", "quadrupole_coupling_size_MHz": 0.594, "highest_NQR_line_MHz": 0.332}, "I1": {"Vzz_1e21_V_per_m2": -4.4, "asymmetry": 0.79, "Vzz_axis": "at 84° to its shortest bond (to Na)", "isotope": "127I", "quadrupole_coupling_size_MHz": 73.1, "highest_NQR_line_MHz": 20.0}, "I2": {"Vzz_1e21_V_per_m2": 3.5, "asymmetry": 0.26, "Vzz_axis": "at 22° to its shortest bond (to Na)", "isotope": "127I", "quadrupole_coupling_size_MHz": 58.2, "highest_NQR_line_MHz": 17.2}, "I3": {"Vzz_1e21_V_per_m2": -4.49, "asymmetry": 0.22, "Vzz_axis": "at 74° to its shortest bond (to Na)", "isotope": "127I", "quadrupole_coupling_size_MHz": 74.7, "highest_NQR_line_MHz": 22.2}}}, "structure": {"cell": {"a": 8.835, "b": 5.04, "c": 12.704, "beta": 102.27}, "sites": [["Cs", "2e", 0.3444, 0.25, 0.3223], ["Rb", "2e", 0.7603, 0.25, 0.0554], ["Na", "2e", 0.1251, 0.25, 0.6408], ["I", "2e", -0.0463, 0.25, 0.8299], ["I", "2e", 0.4422, 0.25, 0.8202], ["I", "2e", 0.782, 0.25, 0.4753]], "relaxed_in": "r²SCAN+rVV10", "starting_structure": "a calculated one from the Alexandria database"}, "ground_state": {"method": "r²SCAN+rVV10", "program": "dft", "energy_above_hull_meV_per_atom": 33, "magnetic_order": "none"}, "notes_on_the_results": {"notes": ["By Löwdin's projections, I1's p orbital along the axis of Vzz holds 1.87 electrons, and the two across it 1.88 each on average; I2's p orbital along the axis of Vzz holds 1.89 electrons, and the two across it 1.87 each on average; I3's p orbital along the axis of Vzz holds 1.87 electrons, and the two across it 1.86 each on average. These counts move charge from anions to cations, so they compare only between sites with like neighbours, and to about 0.03 electron. In our tests an imbalance of under 0.2 electron followed the gradient poorly.", "Where the asymmetry is near 1, Vzz's sign and axis say little.", "The remaining notes are on the crystal's structure and ground state.", "The crystal's relaxation moved far from the starting structure."]}, "run_times": {"this_property": ["r²SCAN+rVV10 single point with electric field gradients (12 atoms, 80 k-points): 24 s on 16 vCPUs (Intel Xeon).", "r²SCAN+rVV10 single point (12 atoms, 80 k-points): 27 s on 16 vCPUs (Intel Xeon).", "Together these used 14 vCPU-minutes."]}}